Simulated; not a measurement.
{"material": "amorphous Si₆₆Zr₁₉Mg₁₅ oxynitride with 35% N", "nominal_atomic_percent": {"Mg": 5.83, "N": 21.4, "O": 39.75, "Si": 25.64, "Zr": 7.38}, "how_its_cells_were_made": "The learned potential PET-MAD-S 1.6 cooled 6 melts of about 103 atoms (starting temperature 3700 to 4200 K) at 82 to 92 K/ps, with its pressure corrected to DFT's, to 45% of their starting temperature, and then to 300 K in a few ps. VASP, in r²SCAN+rVV10 without spin, then relaxed each glass's atoms and volume at 0 K. Springs kept the hot anions from pairing. So fast a quench leaves more disorder than a real glass has, and the composition may really crystallise or unmix.", "cell": "Number 6 of 6. One cell's values scatter about the glass's.", "atoms_in_the_cell": {"Mg": 6, "N": 22, "O": 41, "Si": 26, "Zr": 8}, "structure": {"method": "A learned potential's quench, last relaxed in r²SCAN+rVV10 by our DFT code.", "cubic_cell_side_angstrom": 10.828, "positions_angstrom": {"Mg": [[10.15, 4.14, 9.91], [2.36, 4.93, 9.74], [4.48, 6.15, 1.46], [7.02, 10.49, 2.93], [0.04, 1.68, 5.06], [3.37, 1.94, 4.09]], "N": [[0.49, 7.8, 1.02], [7.59, 1.69, 3.41], [4.22, 4.43, 2.72], [10.48, 1.19, 7.8], [4.46, 0.72, 10.17], [10.3, 2.36, 3.13], [6.59, 4.99, 8.48], [9.19, 8.9, 10.32], [5.6, 5.69, 6.13], [6.73, 5.78, 2.03], [1.95, 3.5, 3.11], [5.18, 8.03, 2.37], [7.9, 0.78, 7.47], [6.43, 9.57, 10.66], [2.17, 7.02, 9.12], [4.07, 8.23, 0.15], [3.26, 9.45, 8.55], [8.42, 5.33, 6.41], [0.27, 7.16, 6.03], [9.01, 2.51, 5.82], [5.97, 2.5, 1.12], [10.65, 4.52, 4.77]], "O": [[7.89, 4.32, 0.03], [7.68, 8.53, 2.43], [7.45, 9.13, 8.39], [2.09, 5.9, 4.36], [1.81, 0.91, 4.58], [3.74, 10.09, 5.21], [9.11, 6.64, 0.86], [0.03, 5.1, 2.23], [7.09, 7.05, 4.4], [8.91, 3.46, 8.36], [6.21, 3.04, 6.67], [4.67, 5.49, 10.44], [1.16, 9.46, 5.58], [0.89, 3.4, 9.05], [2.44, 6.37, 1.63], [0.56, 5.5, 10.64], [5.61, 8.47, 6.28], [7.1, 1.85, 9.68], [3.37, 3.8, 5.26], [5.36, 0.24, 7.0], [2.23, 9.5, 3.17], [4.93, 7.16, 8.46], [1.99, 0.96, 9.08], [9.31, 5.88, 8.97], [9.15, 10.76, 2.2], [6.37, 10.42, 4.78], [1.97, 2.42, 6.93], [2.69, 3.72, 0.33], [3.95, 4.19, 7.76], [7.01, 6.91, 10.25], [0.09, 8.77, 8.34], [3.31, 7.24, 6.38], [7.65, 4.45, 4.34], [3.6, 1.8, 1.94], [8.73, 2.19, 0.92], [9.46, 9.4, 6.03], [5.2, 10.64, 1.78], [1.6, 5.02, 6.78], [10.3, 8.46, 3.65], [2.19, 10.15, 0.22], [5.28, 2.26, 4.34]], "Si": [[8.28, 4.99, 8.07], [4.81, 1.22, 0.92], [0.26, 3.8, 3.2], [9.0, 1.58, 2.45], [2.99, 10.72, 9.72], [9.04, 2.03, 7.46], [10.58, 8.53, 5.22], [2.98, 4.64, 3.88], [0.87, 6.12, 1.29], [3.08, 3.39, 1.78], [0.86, 5.73, 5.47], [5.55, 4.33, 7.25], [2.24, 10.19, 4.6], [7.13, 5.76, 5.34], [7.76, 5.82, 0.74], [4.84, 7.13, 6.7], [9.07, 4.12, 5.31], [5.22, 9.97, 5.83], [5.76, 6.06, 9.48], [2.7, 3.85, 6.74], [7.36, 2.69, 0.18], [7.59, 8.63, 9.96], [1.08, 1.99, 8.3], [3.53, 8.01, 9.41], [6.64, 7.32, 2.84], [5.29, 9.08, 1.01]], "Zr": [[2.39, 8.59, 1.44], [1.79, 8.13, 7.39], [9.56, 8.8, 1.76], [6.95, 1.5, 5.51], [6.22, 3.38, 3.01], [9.33, 10.04, 7.9], [10.58, 7.39, 9.85], [6.2, 0.21, 8.91]]}}, "density": {"method": "The volume that VASP's r²SCAN+rVV10 gave after the learned potential's quench.", "known_error": "It was 4% from the measured density (root mean square) in 45 oxide glasses and dense films.", "g_per_cm3": 3.36}, "thermal_conductivity": {"method": "Calculated by the harmonic theory of Allen and Feldman, in r²SCAN+rVV10 without spin, by our plane-wave PAW DFT code. That relaxed the cell's atoms again at its volume, to 0.003 eV/Å, and found its force constants by perturbation theory, at 500 eV and Γ. They were interpolated to 4×4×4 wavevectors, with the long-ranged forces of the Born charges. A mode's diffusivity sums its couplings to the others by the heat flux, and we gave that sum's delta function a Gaussian's standard deviation of 1.4 meV, which is four spacings of the lower half of the modes. The modes have Bose–Einstein statistics, and the structure is frozen at every temperature. Anharmonicity, the long free paths of sound waves, any electrons' heat and a film's interfaces are left out.", "known_error": "It usually reads low, and it failed its check on films. For about 55 bulk oxide glasses at room temperature, it gave a median 0.8 of the measured value, and 0.65 to 1.1 for eight in ten. About a quarter of those were measured as diffusivities, which we multiplied by our own heat capacities. For 19 oxide and nitride films the median was 0.8 too, but that range was 0.5 to 1.6, and it predicted the changes between one laboratory's films no better than assuming none. In–Zn and In–Ga–Zn oxides read 0.45 to 0.75, and no oxide of Hf or Zr could be checked. Other temperatures are nearly unchecked, and the cold values can be much lower still, as Si₃N₄'s was at 100 K.", "cautions": ["Some of these results are doubtful; see the notes after them."], "at_300_k_w_per_m_k": 0.963, "along_x_y_and_z_at_300_k_w_per_m_k": [0.969, 1.02, 0.9], "by_temperature_w_per_m_k": {"100 K": 0.462, "150 K": 0.654, "200 K": 0.791, "250 K": 0.89, "300 K": 0.963, "400 K": 1.06, "500 K": 1.12, "600 K": 1.16}, "notes_on_the_results": {"cautions": ["In this cell, some interpolated modes away from Γ are imaginary, and are left out."]}}, "dielectric_response": {"method": "Perturbation theory in r²SCAN+rVV10 by our DFT code, on a shifted 2×2×2 mesh, with the ions' part from the harmonic modes at Γ. One soft mode can dominate that part in a cell.", "known_error": "These weren't themselves checked against measurements. In 356 oxide cells both constants were a median 2% above those of a method in VASP, whose static constant erred by about 25% against measured oxides. That one was 1.6 to 1.8 times too high for five of nine films with much La or Zr, and only 0.4 to 0.6 of the four highest measured constants, those of Nb₂O₅, SrTa₂O₆, LaLuO₃ and a bismuth borate.", "electronic_dielectric_constant": 3.52, "static_dielectric_constant": 10.9, "mean_born_charges_e": {"Mg": 2.18, "N": -2.39, "O": -2.03, "Si": 3.28, "Zr": 4.66}}, "run_times": ["r²SCAN+rVV10 relaxation, perturbation theory with a field and Allen–Feldman sums in our DFT code (103 atoms): 556 s on 16 vCPUs (Intel Xeon)."]}